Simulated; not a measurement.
{"material": "amorphous Si₀.₈Ti₀.₂O₂ on monolayer MoTe₂", "family": "amorphous insulators on monolayer channels", "design": {"channel": "MoTe2", "host": "Si", "guest": "Ti", "share": 0.2, "nitrogen": 0}, "what": "one periodic stack of amorphous Si₀.₈Ti₀.₂O₂ and monolayer MoTe₂, with two interfaces", "formula": "Mo12Ti10H8O104Si40Te24", "method": "A stack is periodic, with one perfect trigonal prismatic sheet of 12 formula units between the two faces of a film of the insulator. The film was melted and quenched alone by the learned potential PET-MAD, with every mass set to 25 u, and four hydrogens on each face, which extra anions balance (two H₂O in an oxide). Restraints kept it within 21 Å, the anions apart, and each hydrogen on an anion near its face. That potential, with D3's dispersion, laid the sheet on the film and set the stack's height. Then r²SCAN+rVV10 relaxed its atoms for up to about eight steps at Γ, and r²SCAN at one other k-point lined up the sheet and the film's middle by the potentials at their atoms. The insulator's edges are medians over 6 cells of the glass alone, which PET-MAD quenched and r²SCAN relaxed. They are from PBE0 with 1/ε∞ of exact exchange, in one snapshot of PET-MAD's zero-point and 300 K vibrations. The sheet is cut from the 2H crystal, as r²SCAN+rVV10 relaxes that. Its edges are the free sheet's in HSE06, each moved as spin–orbit coupling moves r²SCAN's. The code is our DFT code, but for the crystal, the spin–orbit shifts and the glass's ε∞, which are VASP's.", "check_against_measurements": {"summary": "This method failed its check, against 20 barriers for holes by photoemission on MoS₂ and WS₂ of one or more layers. A change of insulator was 1.31 eV off (root mean square), where 0.5 was allowed and predicting no change gives 1.28. The values were 1.0 eV off, and the worst, one each of TiO₂ and ZnO, 2.5 eV. Three changes of channel on silica were 0.95 eV off, against 0.57. Six conduction edges by internal photoemission were from 0.4 eV too low to 1.4 eV too high. These figures are from before hydrogen was tethered to the anions in the melt. The channel's gap, which the barrier for electrons subtracts, is unchecked, as are the density, the permittivity and the bonds.", "properties": {}}, "caveats": ["The barriers rest on the dipoles of the film's faces, which the potential and the assumed amount of hydrogen set, and the standard errors leave that out. The potential feels no long-range field, and nothing keeps a film unpolarised. So a stack's barriers are for the film's middle, between faces whose own can differ by 2 eV. An insulator that is grown on a sheet may meet it quite differently, and its screening of the sheet's gap isn't included.", "A stack has a gap if r²SCAN gives it over 0.3 eV at its one k-point. The others are averaged in, and the mean is unsound if they are the majority.", "By our own rule, a cell is partly crystallised if its cations' strongest Bragg peak is over half a perfect crystal's. Glassy ones have 0.15 to 0.4 of it, and some lie between.", "The hybrid's gaps of these glasses can miss those of real films by about 2 eV either way. Silica's is 9.9 eV against a measured 8.9 (Afanas'ev and Stesmans, 2000).", "The quick quench leaves defects in some films, such as molecules of water, or silicon with under four anions."], "against_photoemission": "This very pair wasn't compared. In the check's SiO₂ on multilayer MoTe₂, the insulator's conduction edge over the channel's valence edge is 0.28 eV below one group's measured value. This design may miss by another amount.", "this_stack": {"electron_barrier_ev": 1.519, "hole_barrier_ev": 4.865, "r2scan_gap_at_one_k_point_ev": 0.881}, "mean_of_all_stacks": {"electron_barrier_ev": 1.187, "hole_barrier_ev": 5.197, "percent_with_a_gap": 50.0}, "partly_crystallised": false, "strongest_bragg_peak_of_the_cations": 0.205, "closest_pair_across_without_hydrogen": {"atoms": "Te–Si", "angstrom": 2.53}, "hydrogens_on_no_anion": 0, "oxygens_with_two_or_more_hydrogens": 0, "silicons_with_under_four_anions": 1, "quench_ps": 14.1, "structure_from_learned_potential": {"lattice_angstrom": [[12.271, 0.0, 0.0], [-6.135, 10.627, 0.0], [0.0, 0.0, 28.769]], "sites_fractional": [["Mo", 0.1838, 0.6788, 0.0688], ["Te", 0.8477, 0.348, 0.0089], ["Te", 0.8505, 0.3462, 0.1321], ["Mo", 0.3491, 0.0121, 0.0694], ["Te", 0.0157, 0.6789, 0.0075], ["Te", 0.0192, 0.6806, 0.132], ["Mo", 0.183, 0.1784, 0.0678], ["Te", 0.849, 0.8446, 0.0068], ["Te", 0.8493, 0.8474, 0.1316], ["Mo", 0.3497, 0.5131, 0.0687], ["Te", 0.0155, 0.1789, 0.006], ["Te", 0.016, 0.1768, 0.1296], ["Mo", 0.5162, 0.8463, 0.0696], ["Te", 0.1828, 0.5118, 0.0063], ["Te", 0.1828, 0.5119, 0.1316], ["Mo", 0.5178, 0.3466, 0.0689], ["Te", 0.1824, 0.0106, 0.0063], ["Te", 0.1822, 0.0133, 0.1317], ["Mo", 0.6828, 0.6796, 0.0698], ["Te", 0.3508, 0.3465, 0.0062], ["Te", 0.3498, 0.3456, 0.1299], ["Mo", 0.8481, 0.0119, 0.0681], ["Te", 0.5171, 0.6802, 0.0069], ["Te", 0.5153, 0.6788, 0.1321], ["Mo", 0.6821, 0.1784, 0.07], ["Te", 0.3499, 0.846, 0.0068], ["Te", 0.3487, 0.8451, 0.132], ["Mo", 0.85, 0.5148, 0.0706], ["Te", 0.5163, 0.1784, 0.0071], ["Te", 0.5156, 0.1795, 0.1321], ["Mo", 0.0161, 0.846, 0.0696], ["Te", 0.6843, 0.5138, 0.0074], ["Te", 0.6824, 0.5134, 0.1326], ["Mo", 0.0165, 0.346, 0.0689], ["Te", 0.6811, 0.0126, 0.0067], ["Te", 0.6836, 0.012, 0.1321], ["Si", 0.126, 0.662, 0.3858], ["Si", 0.7122, 0.9689, 0.6258], ["O", 0.6633, 0.6744, 0.4388], ["O", 0.0988, 0.2821, 0.4906], ["O", 0.3542, 0.3128, 0.496], ["Si", 0.1452, 0.5065, 0.5688], ["O", 0.6866, 0.7022, 0.6593], ["O", 0.0103, 0.4844, 0.9055], ["O", 0.4114, 0.7573, 0.5333], ["O", 0.8768, 0.5692, 0.5542], ["Si", 0.3381, 0.372, 0.3783], ["O", 0.9041, 0.8299, 0.4674], ["O", 0.0835, 0.2163, 0.662], ["Ti", 0.3064, 0.8027, 0.5611], ["Si", 0.8494, 0.4903, 0.4308], ["Si", 0.1621, 0.2773, 0.7087], ["O", 0.0618, 0.5952, 0.7647], ["O", 0.94, 0.9495, 0.7627], ["Si", 0.0383, 0.0013, 0.3127], ["O", 0.7219, 0.6768, 0.2798], ["O", 0.8675, 0.7554, 0.5999], ["O", 0.9842, 0.7603, 0.7617], ["O", 0.1123, 0.5734, 0.3422], ["Si", 0.1686, 0.6253, 0.8037], ["O", 0.0596, 0.4724, 0.2601], ["Si", 0.003, 0.8821, 0.733], ["O", 0.5501, 0.8395, 0.7841], ["Ti", 0.898, 0.7176, 0.2625], ["O", 0.1881, 0.9197, 0.433], ["O", 0.666, 0.2706, 0.6681], ["O", 0.0178, 0.0635, 0.4385], ["O", 0.8025, 0.096, 0.7879], ["O", 0.3961, 0.1274, 0.7468], ["O", 0.5769, 0.1881, 0.4108], ["O", 0.9596, 0.1874, 0.5845], ["O", 0.7599, 0.3994, 0.8883], ["O", 0.6081, 0.2862, 0.7909], ["O", 0.346, 0.1907, 0.294], ["O", 0.2569, 0.7082, 0.4152], ["O", 0.9931, 0.889, 0.2759], ["O", 0.0327, 0.2651, 0.2287], ["Si", 0.241, 0.9754, 0.4842], ["Ti", 0.5665, 0.5778, 0.624], ["O", 0.8216, 0.9358, 0.6382], ["O", 0.613, 0.11, 0.7377], ["Si", 0.8542, 0.2029, 0.3552], ["O", 0.5009, 0.0435, 0.8109], ["Ti", 0.9549, 0.0933, 0.7844], ["O", 0.8696, 0.5483, 0.7101], ["O", 0.4968, 0.6181, 0.5758], ["O", 0.4159, 0.8118, 0.3455], ["Ti", 0.8374, 0.1482, 0.8576], ["Si", 0.3616, 0.546, 0.6901], ["Si", 0.0947, 0.2665, 0.6092], ["O", 0.9198, 0.9997, 0.3373], ["Si", 0.4262, 0.7558, 0.7523], ["O", 0.426, 0.6294, 0.7368], ["O", 0.2826, 0.3158, 0.2337], ["Si", 0.407, 0.8023, 0.4019], ["O", 0.7431, 0.433, 0.3897], ["Si", 0.9942, 0.9753, 0.4835], ["O", 0.8443, 0.1756, 0.5037], ["Si", 0.4337, 0.8004, 0.6527], ["Si", 0.1121, 0.6064, 0.2872], ["O", 0.668, 0.5244, 0.5991], ["O", 0.0645, 0.227, 0.7523], ["Si", 0.7087, 0.1771, 0.6929], ["O", 0.1407, 0.6867, 0.8501], ["Si", 0.9409, 0.6135, 0.7576], ["Si", 0.4109, 0.7657, 0.2917], ["O", 0.9279, 0.2331, 0.4036], ["O", 0.8267, 0.2802, 0.2435], ["Si", 0.2015, 0.9367, 0.3774], ["O", 0.1326, 0.0049, 0.5035], ["O", 0.4547, 0.5895, 0.4856], ["Ti", 0.6237, 0.9993, 0.8015], ["O", 0.8184, 0.5863, 0.4578], ["O", 0.7494, 0.0537, 0.35], ["O", 0.7173, 0.0744, 0.6617], ["O", 0.8415, 0.5388, 0.8001], ["O", 0.4623, 0.9393, 0.4281], ["O", 0.3042, 0.3704, 0.323], ["O", 0.9351, 0.8373, 0.6837], ["Ti", 0.7514, 0.3857, 0.8235], ["O", 0.2077, 0.1151, 0.8002], ["O", 0.1264, 0.4138, 0.6114], ["O", 0.9661, 0.1199, 0.8479], ["Si", 0.8879, 0.4454, 0.5643], ["O", 0.2495, 0.8799, 0.5222], ["O", 0.1648, 0.498, 0.8207], ["O", 0.0141, 0.4565, 0.5408], ["Ti", 0.0576, 0.2261, 0.4329], ["O", 0.5581, 0.2597, 0.3318], ["O", 0.481, 0.8863, 0.257], ["O", 0.2655, 0.5113, 0.5388], ["O", 0.9565, 0.26, 0.3135], ["Si", 0.2575, 0.1147, 0.7471], ["Si", 0.9674, 0.3227, 0.2629], ["O", 0.8586, 0.3191, 0.8349], ["O", 0.8232, 0.364, 0.4602], ["O", 0.9978, 0.5768, 0.4161], ["Si", 0.4167, 0.6281, 0.5332], ["O", 0.8581, 0.2382, 0.9129], ["O", 0.6842, 0.8008, 0.35], ["O", 0.2291, 0.4285, 0.7062], ["O", 0.621, 0.1309, 0.4882], ["Si", 0.7627, 0.2463, 0.4975], ["O", 0.3032, 0.7257, 0.7821], ["O", 0.3456, 0.0402, 0.3612], ["Si", 0.5082, 0.0797, 0.4497], ["O", 0.8827, 0.7032, 0.2051], ["Si", 0.8672, 0.0967, 0.5441], ["O", 0.7334, 0.0129, 0.572], ["O", 0.2055, 0.3229, 0.4042], ["O", 0.5746, 0.8471, 0.6339], ["O", 0.1444, 0.7913, 0.3616], ["Si", 0.6467, 0.7468, 0.2953], ["Si", 0.2621, 0.2568, 0.2854], ["O", 0.7677, 0.3169, 0.5463], ["O", 0.4437, 0.4907, 0.6665], ["O", 0.4356, 0.8401, 0.7071], ["O", 0.3885, 0.0798, 0.4744], ["O", 0.4439, 0.5094, 0.3979], ["O", 0.7211, 0.8987, 0.2762], ["O", 0.3844, 0.2689, 0.3822], ["O", 0.4893, 0.7406, 0.419], ["O", 0.9017, 0.4414, 0.6204], ["O", 0.8496, 0.2909, 0.7083], ["Si", 0.8747, 0.3679, 0.8927], ["Ti", 0.2487, 0.3332, 0.5222], ["O", 0.153, 0.9795, 0.7267], ["O", 0.0174, 0.6595, 0.2762], ["O", 0.2642, 0.6893, 0.2742], ["O", 0.7358, 0.6645, 0.5242], ["O", 0.7693, 0.2677, 0.3484], ["O", 0.1864, 0.6506, 0.5802], ["Ti", 0.8272, 0.4072, 0.6754], ["O", 0.3547, 0.6456, 0.6537], ["Si", 0.7802, 0.6908, 0.4702], ["Si", 0.5213, 0.1444, 0.7707], ["O", 0.9196, 0.0096, 0.5228], ["O", 0.2637, 0.2305, 0.7181], ["O", 0.3736, 0.8622, 0.6191], ["Si", 0.7719, 0.9443, 0.3303], ["Si", 0.4082, 0.1864, 0.3432], ["O", 0.2055, 0.2615, 0.5815], ["Si", 0.6622, 0.2886, 0.3716], ["O", 0.1163, 0.1414, 0.289], ["Si", 0.7897, 0.6278, 0.5688], ["O", 0.4944, 0.6917, 0.2878], ["Si", 0.8294, 0.8087, 0.645], ["O", 0.6786, 0.017, 0.8615], ["Si", 0.5146, 0.6281, 0.4334], ["O", 0.119, 0.9912, 0.3549], ["H", 0.767, 0.2758, 0.2662], ["H", 0.2177, 0.3349, 0.225], ["H", 0.5713, 0.9206, 0.2563], ["H", 0.0315, 0.192, 0.2423], ["H", 0.2471, 0.1942, 0.8165], ["H", 0.1658, 0.7744, 0.849], ["H", 0.0424, 0.5673, 0.8913], ["H", 0.1505, 0.4799, 0.8534]]}, "structure_after_r2scan": {"lattice_angstrom": [[12.271, 0.0, 0.0], [-6.135, 10.627, 0.0], [0.0, 0.0, 28.769]], "sites_fractional": [["Mo", 0.2051, 0.6949, 0.0614], ["Te", 0.8755, 0.3716, 0.0073], ["Te", 0.882, 0.3722, 0.1198], ["Mo", 0.3803, 0.046, 0.0621], ["Te", 0.0497, 0.7083, 0.9976], ["Te", 0.0493, 0.7061, 0.1265], ["Mo", 0.2096, 0.1975, 0.0604], ["Te", 0.8813, 0.8722, 0.0024], ["Te", 0.8822, 0.8746, 0.122], ["Mo", 0.3821, 0.5467, 0.0615], ["Te", 0.0501, 0.2041, 0.9964], ["Te", 0.0514, 0.206, 0.1233], ["Mo", 0.5558, 0.8708, 0.0628], ["Te", 0.2185, 0.5405, 0.9969], ["Te", 0.2136, 0.5362, 0.1253], ["Mo", 0.5599, 0.372, 0.0611], ["Te", 0.2151, 0.037, 0.9976], ["Te", 0.2146, 0.0399, 0.126], ["Mo", 0.7069, 0.6974, 0.0627], ["Te", 0.385, 0.3733, 0.0014], ["Te", 0.3845, 0.3721, 0.1206], ["Mo", 0.8811, 0.0482, 0.0609], ["Te", 0.5493, 0.7063, 0.9985], ["Te", 0.5472, 0.7037, 0.1266], ["Mo", 0.7001, 0.1905, 0.062], ["Te", 0.3814, 0.871, 0.0027], ["Te", 0.3792, 0.87, 0.122], ["Mo", 0.8819, 0.5531, 0.0617], ["Te", 0.545, 0.2019, 0.9974], ["Te", 0.547, 0.2044, 0.1264], ["Mo", 0.0568, 0.8725, 0.0622], ["Te", 0.7148, 0.5421, 0.9976], ["Te", 0.7151, 0.5386, 0.1266], ["Mo", 0.0595, 0.3725, 0.0597], ["Te", 0.7109, 0.0342, 0.9979], ["Te", 0.7153, 0.0378, 0.1266], ["Si", 0.1138, 0.6554, 0.388], ["Si", 0.7113, 0.9677, 0.6295], ["O", 0.6432, 0.6609, 0.4443], ["O", 0.0991, 0.2996, 0.4866], ["O", 0.3231, 0.2815, 0.4828], ["Si", 0.1377, 0.5086, 0.5718], ["O", 0.6804, 0.6991, 0.6616], ["O", 0.0131, 0.4776, 0.9007], ["O", 0.407, 0.7573, 0.5334], ["O", 0.8676, 0.5647, 0.5561], ["Si", 0.3266, 0.3629, 0.3753], ["O", 0.8896, 0.8254, 0.4669], ["O", 0.1112, 0.2163, 0.6543], ["Ti", 0.3031, 0.8021, 0.5637], ["Si", 0.837, 0.4841, 0.4331], ["Si", 0.1631, 0.2683, 0.7054], ["O", 0.0556, 0.5858, 0.7668], ["O", 0.9306, 0.9363, 0.7671], ["Si", 0.0296, 0.997, 0.3162], ["O", 0.7165, 0.6719, 0.2808], ["O", 0.8621, 0.7517, 0.6034], ["O", 0.9757, 0.7485, 0.766], ["O", 0.1009, 0.5655, 0.3452], ["Si", 0.1645, 0.62, 0.8056], ["O", 0.056, 0.4635, 0.2636], ["Si", 0.9958, 0.8712, 0.738], ["O", 0.545, 0.8272, 0.7881], ["Ti", 0.8944, 0.7143, 0.2628], ["O", 0.1835, 0.9136, 0.4349], ["O", 0.6639, 0.2685, 0.6709], ["O", 0.0122, 0.0629, 0.4409], ["O", 0.7898, 0.0742, 0.7817], ["O", 0.3885, 0.1193, 0.754], ["O", 0.5664, 0.1784, 0.4129], ["O", 0.9673, 0.1887, 0.5833], ["O", 0.7613, 0.3833, 0.8968], ["O", 0.5978, 0.2767, 0.8006], ["O", 0.3364, 0.1801, 0.2928], ["O", 0.243, 0.7017, 0.4188], ["O", 0.9865, 0.8842, 0.2802], ["O", 0.0159, 0.255, 0.228], ["Si", 0.2327, 0.9694, 0.4861], ["Ti", 0.5607, 0.5786, 0.6249], ["O", 0.82, 0.9339, 0.6428], ["O", 0.6079, 0.1118, 0.7412], ["Si", 0.8406, 0.1933, 0.3558], ["O", 0.4957, 0.0299, 0.8136], ["Ti", 0.9445, 0.0861, 0.7808], ["O", 0.857, 0.5378, 0.7158], ["O", 0.4899, 0.6174, 0.5758], ["O", 0.4082, 0.799, 0.3506], ["Ti", 0.8421, 0.1593, 0.8565], ["Si", 0.3578, 0.5396, 0.6912], ["Si", 0.107, 0.2733, 0.6042], ["O", 0.911, 0.9956, 0.3411], ["Si", 0.4244, 0.7478, 0.7546], ["O", 0.4238, 0.6216, 0.7376], ["O", 0.2654, 0.2966, 0.2308], ["Si", 0.394, 0.7922, 0.4064], ["O", 0.7294, 0.4239, 0.3926], ["Si", 0.9844, 0.9694, 0.4842], ["O", 0.8394, 0.1736, 0.506], ["Si", 0.4335, 0.7967, 0.6548], ["Si", 0.1046, 0.5981, 0.2895], ["O", 0.6602, 0.5224, 0.6008], ["O", 0.0478, 0.2081, 0.7421], ["Si", 0.7039, 0.1739, 0.6968], ["O", 0.1395, 0.6885, 0.8502], ["Si", 0.932, 0.6008, 0.7636], ["Si", 0.404, 0.7582, 0.2958], ["O", 0.9167, 0.227, 0.4041], ["O", 0.8196, 0.2857, 0.2425], ["Si", 0.1925, 0.9304, 0.379], ["O", 0.1191, 0.9915, 0.5051], ["O", 0.4246, 0.5573, 0.4883], ["Ti", 0.6212, 0.9899, 0.8041], ["O", 0.8049, 0.58, 0.4599], ["O", 0.736, 0.0434, 0.3535], ["O", 0.7104, 0.0688, 0.666], ["O", 0.8391, 0.5257, 0.8071], ["O", 0.453, 0.9305, 0.4322], ["O", 0.3047, 0.3672, 0.3195], ["O", 0.9291, 0.8285, 0.6879], ["Ti", 0.7483, 0.371, 0.832], ["O", 0.1959, 0.112, 0.8033], ["O", 0.1237, 0.414, 0.6132], ["O", 0.9734, 0.1384, 0.8412], ["Si", 0.8798, 0.4419, 0.5673], ["O", 0.2428, 0.8758, 0.525], ["O", 0.1645, 0.4967, 0.8249], ["O", 0.0068, 0.456, 0.5437], ["Ti", 0.0501, 0.2241, 0.4314], ["O", 0.5473, 0.2522, 0.3336], ["O", 0.4723, 0.8834, 0.2636], ["O", 0.2542, 0.5183, 0.5404], ["O", 0.9373, 0.2449, 0.3126], ["Si", 0.2508, 0.1078, 0.7519], ["Si", 0.9555, 0.3156, 0.263], ["O", 0.8319, 0.289, 0.8266], ["O", 0.8137, 0.3604, 0.4636], ["O", 0.9847, 0.5717, 0.4183], ["Si", 0.4044, 0.6242, 0.5347], ["O", 0.8697, 0.2384, 0.913], ["O", 0.6768, 0.7918, 0.3526], ["O", 0.226, 0.4202, 0.7064], ["O", 0.6139, 0.126, 0.4909], ["Si", 0.7552, 0.2421, 0.5003], ["O", 0.2973, 0.7153, 0.7816], ["O", 0.3361, 0.0313, 0.3616], ["Si", 0.4998, 0.0726, 0.4526], ["O", 0.8883, 0.7136, 0.2058], ["Si", 0.8657, 0.0959, 0.5458], ["O", 0.7361, 0.0163, 0.5763], ["O", 0.19, 0.3151, 0.3977], ["O", 0.5738, 0.8433, 0.6351], ["O", 0.1335, 0.7846, 0.3634], ["Si", 0.6408, 0.7402, 0.2971], ["Si", 0.2529, 0.2474, 0.2835], ["O", 0.7609, 0.3113, 0.5498], ["O", 0.4395, 0.4846, 0.6665], ["O", 0.4384, 0.8348, 0.7093], ["O", 0.3811, 0.0739, 0.4776], ["O", 0.4291, 0.498, 0.3988], ["O", 0.7143, 0.893, 0.2793], ["O", 0.3698, 0.2581, 0.3812], ["O", 0.4695, 0.7253, 0.4269], ["O", 0.8973, 0.4423, 0.6232], ["O", 0.847, 0.2866, 0.7104], ["Si", 0.876, 0.3719, 0.9195], ["Ti", 0.2576, 0.35, 0.5105], ["O", 0.1457, 0.9712, 0.732], ["O", 0.0106, 0.651, 0.2776], ["O", 0.2576, 0.6824, 0.2787], ["O", 0.7324, 0.6668, 0.5272], ["O", 0.7575, 0.2602, 0.3505], ["O", 0.1798, 0.6527, 0.5843], ["Ti", 0.8237, 0.4033, 0.6791], ["O", 0.3537, 0.6415, 0.6549], ["Si", 0.7683, 0.6853, 0.4723], ["Si", 0.5162, 0.1389, 0.7771], ["O", 0.9107, 0.0034, 0.524], ["O", 0.2624, 0.2229, 0.7206], ["O", 0.3744, 0.8598, 0.6212], ["Si", 0.7627, 0.9364, 0.3334], ["Si", 0.3961, 0.1765, 0.3426], ["O", 0.2163, 0.2836, 0.5708], ["Si", 0.65, 0.2797, 0.3736], ["O", 0.1079, 0.1366, 0.2927], ["Si", 0.7837, 0.626, 0.5714], ["O", 0.4881, 0.6855, 0.2906], ["Si", 0.8252, 0.8048, 0.6491], ["O", 0.6867, 0.0203, 0.862], ["Si", 0.4952, 0.6109, 0.4363], ["O", 0.1098, 0.9872, 0.359], ["H", 0.7589, 0.284, 0.2641], ["H", 0.1961, 0.3089, 0.2217], ["H", 0.5623, 0.9191, 0.2611], ["H", 0.0036, 0.175, 0.2387], ["H", 0.2332, 0.1881, 0.8213], ["H", 0.1682, 0.777, 0.8489], ["H", 0.036, 0.5636, 0.8925], ["H", 0.119, 0.4643, 0.8538]]}, "definitions": "The barrier for holes is the channel's valence edge less the insulator's, and that for electrons is the insulator's conduction edge less the channel's. By our own rule, the glass's valence edge passes over one filled level for every 20 anions, which in oxides usually puts it 0.2 to 0.7 eV under the highest, and with nitrogen can put it further. Its conduction edge passes over up to as many empty levels that are spread over fewer than ten atoms.", "run_times": ["r²SCAN and HSE06 on the channel in our DFT code, 2 runs (3 to 12 atoms): 17 to 235 s each on 16 vCPUs (AMD EPYC, Intel Xeon).", "melt, quench and vibrations of the glass with PET-MAD, 6 runs (120 atoms): 1,881 to 2,859 s each on 4 vCPUs (AMD EPYC).", "r²SCAN relaxation of the glass in our DFT code, 6 runs (120 atoms): 203 to 392 s each on 16 vCPUs (AMD EPYC).", "levels of the glass in our DFT code, once with HSE06 and twice with dielectric-dependent PBE0, 6 runs (120 atoms): 291 to 526 s each on 16 vCPUs (AMD EPYC, Intel Xeon).", "melt and quench of the film with PET-MAD, 16 runs (162 atoms): 2,437 to 8,293 s each on 4 vCPUs (AMD EPYC).", "relaxation of the sheet on the film with PET-MAD and D3, 16 runs (198 atoms): 532 to 1,060 s each on 4 vCPUs (AMD EPYC).", "r²SCAN+rVV10 relaxation of the stack in our DFT code, 16 runs (198 atoms): 106 to 205 s each on 16 vCPUs (AMD EPYC, Intel Xeon)."]}